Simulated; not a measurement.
{"formula": "WMo3Se8", "space_group": "P-6m2", "property": "core-level binding energy in X-ray photoemission", "of": {"line": "Se 3d5/2"}, "method": {"name": "HSE06 without the valence electrons' spin–orbit coupling, with a core electron taken out of one atom in a supercell of 108 atoms, and the valence electrons relaxed (ΔSCF)", "program": "dft", "known_error": "In our tests without moments, this calculation in HSE06 put 15 measured lines of elements past Ti too low by 0.4 to 2.8 eV, so only differences between one element's crystals should be set against measurements."}, "notes": ["The hole leaves the supercell charged. The DFT code adds -0.05 eV for its periodic images, with the electrons' permittivity of 6.6 to 15.6 that it gives in r²SCAN.", "Counted from the valence band's top, an energy tells as much of that top as of the atom's charge, and a spectrum that is counted from the Fermi level would lie higher.", "The sites of Se are numbered as the structure lists them, and a value without a site is the mean over its atoms.", "The energies are the calculation's own, with no measured line to set their scale. In the supercell, the DFT code's search for a lower state of the electrons was off. Satellites, vibrations and surfaces are left out."], "caution": "The crystal's structure or ground state is in some doubt; see the notes after the results.", "values": {"binding_energy_from_the_valence_band_top_eV": 53.38, "binding_energy_from_the_valence_band_top_by_site_eV": {"Se1": 53.35, "Se2": 53.35, "Se3": 53.45, "Se4": 53.35}, "counted_from": "the valence band's top"}, "structure": {"cell": {"a": 3.304, "c": 26.215}, "sites": [["W", "1a", 0, 0, 0], ["Mo", "1b", 0, 0, 0.5], ["Mo", "2h", "1/3", "2/3", 0.2502], ["Se", "2g", 0, 0, 0.187], ["Se", "2g", 0, 0, 0.3135], ["Se", "2h", "1/3", "2/3", 0.0635], ["Se", "2h", "1/3", "2/3", 0.4368]], "relaxed_in": "r²SCAN+rVV10", "starting_structure": "an ordered model of a disordered alloy, made by putting other elements into a structure from the Materials Project or the Crystallography Open Database and relaxing it with the learned potential PET-OMat"}, "ground_state": {"method": "r²SCAN+rVV10", "program": "dft", "energy_above_hull_meV_per_atom": 0, "magnetic_order": "none"}, "notes_on_the_results": {"notes": ["The same calculation in plain r²SCAN gives a mean of 54.51 eV. Part of that difference is the core's own, and alike in all of the element's crystals.", "The remaining notes are on the crystal's structure and ground state.", "At its size, the gap in r²SCAN+rVV10 is typically 20 to 40% too narrow, by our tests, and can be under half the real one."]}, "run_times": {"this_property": ["HSE06 single point (12 atoms, 81 k-points): 38 s on 16 vCPUs (AMD EPYC).", "r²SCAN DFPT permittivity and Born charges with their ground state (12 atoms, 242 k-points, further k-points of its own for the field's response): 47 s on 16 vCPUs (AMD EPYC).", "pydefect, image-charge correction: 2 s on 4 vCPUs (AMD EPYC).", "HSE06 ΔSCF core-level binding energy from a ground state and a spin-polarised core-hole run, 4 runs (108 atoms, 9 k-points): 6.9 to 8.6 h each on 32 vCPUs (Intel Xeon), summing to 31 h.", "r²SCAN+rVV10 single point (12 atoms, 81 k-points): 13 s on 4 vCPUs (AMD EPYC).", "r²SCAN single point (12 atoms, 81 k-points): 9 s on 4 vCPUs (AMD EPYC).", "r²SCAN ΔSCF core-level binding energy from a ground state and a spin-polarised core-hole run, 4 runs (108 atoms, 9 k-points): 12 to 25 min each on 16 vCPUs (AMD EPYC), summing to 64 min.", "Together these used 1016 vCPU-hours."]}}